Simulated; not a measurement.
{"formula": "TmAu4", "space_group": "I4/m", "property": "Bader charges", "method": {"name": "r²SCAN, with Bader's analysis of the density", "program": "our DFT code", "known_error": "In our tests on ten compounds of lanthanides with 4f in the core, our DFT code's charge on the lanthanide was 0.03 to 0.08 e higher than VASP's, and no other element's differed by more."}, "notes": ["A Bader charge is not an oxidation state: in a salt it's usually smaller, and in an alloy it also counts how the atoms share the space.", "Our own script averages the atoms' charges, and gives any maximum of the density on a bond between two like atoms of a non-metal or metalloid to those atoms.", "Electrons between the atoms, as in an electride, count as an atom's unless the density has a maximum there.", "The values leave out spin–orbit coupling.", "The remaining notes are on the crystal's structure and ground state.", "Tm is calculated as trivalent, with its 4f electrons held in the core, so their moment and levels are left out. Its PAW file is pslibrary's, regenerated with an added f projector that was set by agreement with VASP.", "The ground state's values with spin–orbit coupling are our DFT code's without it, plus the changes that VASP finds in r²SCAN, since our DFT code can't add it with our PAW files that hold 4f electrons in the core."], "values": {"mean_charges_e": {"Tm": 1.78, "Au": -0.45}, "mean_basin_volumes_Å3": {"Tm": 13.4, "Au": 19.9}}, "structure": {"cell": {"a": 6.705, "c": 4.143}, "sites": [["Tm", "2a", 0, 0, 0], ["Au", "8h", 0.1999, 0.3992, 0]], "relaxed_in": "r²SCAN", "starting_structure": "a calculated one from the Materials Project"}, "ground_state": {"method": "r²SCAN", "program": "our DFT code", "energy_above_hull_meV_per_atom": 0, "magnetic_order_without_4f_moments": "none"}, "run_times": {"this_property": ["Our DFT code, r²SCAN single point with Bader charges (5 atoms, 1,215 k-points): 21 s on 4 vCPUs (AMD EPYC)."]}}